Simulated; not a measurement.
{"formula": "MgO", "space_group": "P3m1", "property": "relaxed structure and formation energy", "method": {"name": "r²SCAN", "program": "dft", "known_error": "On oxides and halides in our tests, it missed measured formation enthalpies by 0.07 eV per atom and volumes by 1% on average. Its competing phases and elements may have used any of our builds. Put on one zero, their energies agreed within 0.13 meV per atom in nine of ten, but about one magnetic run in fifty ended in another state."}, "notes": ["A learned potential took the relaxation's first steps, and DFT finished it. No distortion of lower symmetry was looked for, except any that an order of spins or orbitals brings, so the crystal may be unstable against one.", "The hull is built from a list of measured and predicted phases of these elements, in the same method. Most of those were relaxed by a learned potential and then loosely by DFT, which in a few left the potential's cell as it was.", "A label such as Mg1 counts that element's sites, in the structure's order.", "The formation energy is relative to hcp Mg and O₂ molecules.", "The gap in r²SCAN is typically 20 to 30% too narrow, by our tests."], "values": {"formation_energy_eV_per_atom": -2.844, "energy_above_hull_meV_per_atom": 129, "cohesive_energy_eV_per_atom": 5.12, "band_gap_eV": 4.28, "gap_is_direct": true, "least_direct_gap_eV": 4.28, "density_g_per_cm3": 2.82, "volume_Å3_per_atom": 11.85, "magnetic_order": "none", "dimensions_of_bonding": 3, "is_polar": true, "nearest_neighbours_Å": {"Mg–O": 1.97}, "neighbours": {"Mg1, Mg2, Mg3, Mg4, Mg5 and Mg6": "4 O at 1.97 to 2.00 Å [MgO₄ tetrahedron]", "O1, O2, O3, O4, O5 and O6": "4 Mg at 1.97 to 2.00 Å"}, "shortest_distances_of_other_pairs_Å": {"Mg–Mg": 3.18}, "lowest_mixture_of_other_formulas": [{"formula": "MgO2", "space_group": "Pa-3", "share_of_atoms": 0.75, "formation_energy_eV_per_atom": -1.87, "structure_is_from": "the Materials Project"}, {"formula": "Mg", "share_of_atoms": 0.25}], "energy_above_that_mixture_meV_per_atom": -1441}, "measured": ["Measured on MgO (cubic, Fm-3m): band gap 7.5 eV.", "Measured on MgO (rock-salt, Fm-3m): band gap 7.8 eV (approximate).", "Measured on MgO (Fm-3m): band gap 7.83 eV.", "Measured on MgO (Fm-3m): band gap 7.8 eV.", "Measured on MgO (magnesia, Fm-3m): band gap 7.8 eV.", "Measured on MgO (Fm-3m): cohesive energy 1000 kJ/mol, or 5.182 eV per atom.", "Measured on MgO (rocksalt (B1), Fm-3m): cohesive energy 5.165 eV per atom.", "Measured on MgO (Fm-3m): cohesive energy 1000 kJ/mol, or 5.182 eV per atom (not a direct heat of vaporisation).", "Measured on MgO (periclase, Fm-3m): density 3.6 g/cm³ (298 K).", "Measured on MgO (Fm-3m): density 3.58 g/cm³ (Irtran 5).", "Measured on MgO (periclase, Fm-3m): density 3581 kg/m³ (X-ray density).", "Measured on MgO (Fm-3m): formation enthalpy -612 kJ/mol (298 K).", "Measured on MgO (rock salt, Fm-3m): formation enthalpy -143.9 kcal/mol.", "Measured on MgO (periclase, Fm-3m): formation enthalpy -601.2 kJ/mol (298 K).", "Measured on MgO (Fm-3m): volume 9.33 Å³/atom (diffraction).", "Measured on MgO (Fm-3m): volume 9.44 Å³/atom (diffraction).", "Measured on MgO (Fm-3m): volume 9.35 Å³/atom (300 K, diffraction)."], "structure": {"cell": {"a": 3.256, "c": 15.486}, "sites": [["Mg", "1a", 0, 0, 0], ["Mg", "1a", 0, 0, 0.3318], ["Mg", "1a", 0, 0, 0.6656], ["Mg", "1b", "1/3", "2/3", 0.1662], ["Mg", "1b", "1/3", "2/3", 0.4974], ["Mg", "1c", "2/3", "1/3", 0.8318], ["O", "1a", 0, 0, 0.2043], ["O", "1a", 0, 0, 0.5368], ["O", "1a", 0, 0, 0.8712], ["O", "1b", "1/3", "2/3", 0.0387], ["O", "1b", "1/3", "2/3", 0.3699], ["O", "1c", "2/3", "1/3", 0.7043]], "relaxed_in": "r²SCAN", "before_relaxation": {"source": "a calculated one from the Alexandria database", "space_group": "P3m1", "cell": {"a": 3.297, "c": 15.635}, "sites": [["Mg", "1a", 0, 0, 0], ["Mg", "1a", 0, 0, 0.3319], ["Mg", "1a", 0, 0, 0.6656], ["Mg", "1b", "1/3", "2/3", 0.1662], ["Mg", "1b", "1/3", "2/3", 0.4975], ["Mg", "1c", "2/3", "1/3", 0.8317], ["O", "1a", 0, 0, 0.204], ["O", "1a", 0, 0, 0.5364], ["O", "1a", 0, 0, 0.8709], ["O", "1b", "1/3", "2/3", 0.0383], ["O", "1b", "1/3", "2/3", 0.3696], ["O", "1c", "2/3", "1/3", 0.704]]}}, "notes_on_the_results": {"notes": ["Through its 4 O, each Mg shares corners with 12 Mg (Mg–O–Mg 107 to 111°).", "The crystal lies 129 meV per atom above another structure of this formula, a measured one (COD 9006768) in space group Fm-3m. That structure has a formation energy of −2.973 eV per atom and 9.3 Å³ per atom, and is listed with 2 atoms in its primitive cell. On its own mesh of k-points, that structure's gap is 5.7 eV in r²SCAN.", "No moments survive from a start with parallel spins.", "The band gap is direct, at Γ."]}, "run_times": {"relaxation_and_ground_state": ["The learned potential PET-MAD, first guess at the structure, which DFT may not use (12 atoms): 10 s on 4 vCPUs (AMD EPYC).", "r²SCAN single point, 2 runs (12 atoms): 10 s (98 k-points, spin-polarised) and 11 s (288 k-points) on 4 vCPUs.", "r²SCAN relaxation (12 atoms, 98 k-points, 4 steps): 11 s on 4 vCPUs (AMD EPYC).", "r²SCAN single point with band energies, 2 runs (12 atoms, 98 k-points): 7 s (bands at 3 k-points) and 15 s (bands at 71 k-points) on 4 vCPUs (AMD EPYC).", "Together these used 4.3 vCPU-minutes."]}}